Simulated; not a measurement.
{"formula": "Zr3AgN", "space_group": "Pm-3m", "property": "relaxed structure and formation energy", "method": {"name": "r²SCAN", "program": "dft", "known_error": "On compounds other than oxides and halides in our tests, it missed measured formation enthalpies by 0.06 eV per atom and volumes by 1.6% on average. Its competing phases and elements may have used any of our builds. Put on one zero, their energies agreed within 0.13 meV per atom in nine of ten, but about one magnetic run in fifty ended in another state."}, "notes": ["A learned potential took the relaxation's first steps, and DFT finished it. No distortion of lower symmetry was looked for, except any that an order of spins or orbitals brings, so the crystal may be unstable against one.", "The hull is built from a list of measured and predicted phases of these elements, in the same method. Most of those were relaxed by a learned potential and then loosely by DFT, which in a few left the potential's cell as it was.", "In our tests the cohesive energies of 22 transition metals missed by 0.4 eV per atom on average, and a compound carries its elements' errors in proportion.", "The states at the Fermi level are averaged over about 0.1 eV.", "The formation energy is relative to ω-Zr (lower in r²SCAN than its usual form), fcc Ag and N₂ molecules."], "values": {"formation_energy_eV_per_atom": -0.83, "energy_above_hull_meV_per_atom": 55, "cohesive_energy_eV_per_atom": 5.78, "band_gap_eV": 0.0, "states_at_fermi_level_per_eV_per_atom": 0.51, "unenhanced_sommerfeld_coefficient_mJ_per_K2_per_mol_of_atoms": 1.2, "density_g_per_cm3": 7.37, "volume_Å3_per_atom": 17.81, "magnetic_order": "none", "dimensions_of_bonding": 3, "is_polar": false, "nearest_neighbours_Å": {"Zr–N": 2.23, "Zr–Ag": 3.16}, "neighbours": {"Zr": "2 N at 2.23 Å (180° apart), 8 Zr at 3.16 Å and 4 Ag at 3.16 Å", "Ag": "12 Zr at 3.16 Å [cuboctahedron]", "N": "6 Zr at 2.23 Å [NZr₆ octahedron]"}, "lowest_mixture_of_other_formulas": [{"formula": "Zr2N", "space_group": "P4_2/mnm", "share_of_atoms": 0.6, "formation_energy_eV_per_atom": -1.38, "structure_is_from": "the Materials Project"}, {"formula": "ZrAg", "space_group": "P4/nmm", "share_of_atoms": 0.4, "formation_energy_eV_per_atom": -0.123, "structure_is_from": "the Materials Project"}], "energy_above_that_mixture_meV_per_atom": 48}, "structure": {"cell": {"a": 4.466}, "sites": [["Zr", "3c", 0, 0.5, 0.5], ["Ag", "1a", 0, 0, 0], ["N", "1b", 0.5, 0.5, 0.5]], "relaxed_in": "r²SCAN", "before_relaxation": {"source": "a calculated one from the Alexandria database", "space_group": "Pm-3m", "cell": {"a": 4.494}, "sites": [["Zr", "3c", 0, 0.5, 0.5], ["Ag", "1a", 0, 0, 0], ["N", "1b", 0.5, 0.5, 0.5]]}}, "notes_on_the_results": {"notes": ["The crystal lies 55 meV per atom above another structure of this formula, one from Alexandria in space group Cmcm. That structure has a formation energy of −0.885 eV per atom and 17.7 Å³ per atom, and is listed with 10 atoms in its primitive cell. On its own mesh of k-points, that structure's gap is zero in r²SCAN.", "No lower state came from starting with parallel or opposed spins. The first, coarse run had moments, which died in the relaxation."]}, "run_times": {"relaxation_and_ground_state": ["The learned potential PET-MAD, first guess at the structure, which DFT may not use (5 atoms): 8 s on 4 vCPUs (AMD EPYC).", "r²SCAN single point, 11 runs: from 4 s (5 atoms, 500 k-points, light settings) to 23 s (10 atoms, 216 k-points, spin-polarised, light settings) on 4 vCPUs (Intel Xeon), summing to 1.9 min.", "r²SCAN relaxation, 2 runs (5 atoms, 500 k-points, spin-polarised, 4 steps): 15 to 16 s each on 4 vCPUs (Intel Xeon).", "r²SCAN single point with band energies (5 atoms, 500 k-points, bands at 118 k-points): 8 s on 4 vCPUs (Intel Xeon).", "Together these used 11 vCPU-minutes."]}}